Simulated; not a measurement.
{"formula": "CaCu6Si2", "space_group": "P4/mmm", "property": "band gap", "method": {"name": "HSE06, without phonons or spin–orbit coupling", "program": "dft", "known_error": "In our tests HSE06 closed several narrow gaps, of up to 0.3 eV, and an optical one of 0.75 eV. A zero can also be false where the real crystal has a lower symmetry."}, "values": {"band_gap_eV": 0.0}, "structure": {"cell": {"a": 4.067, "c": 7.653}, "sites": [["Ca", "1a", 0, 0, 0], ["Cu", "1b", 0, 0, 0.5], ["Cu", "1d", 0.5, 0.5, 0.5], ["Cu", "4i", 0, 0.5, 0.3127], ["Si", "2h", 0.5, 0.5, 0.1568]], "relaxed_in": "r²SCAN", "starting_structure": "a calculated one from the Alexandria database"}, "ground_state": {"method": "r²SCAN", "program": "dft", "energy_above_hull_meV_per_atom": 27, "band_gap_eV": 0.0, "magnetic_order": "none"}, "run_times": {"this_property": ["HSE06 single point with band energies (9 atoms, 128 k-points, bands at 5 k-points): 19 s on 16 vCPUs (AMD EPYC)."]}}